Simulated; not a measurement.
{"formula": "Cu2MgSiS4", "space_group": "Pmn2_1", "property": "relaxed structure and ground state", "method": {"name": "OFR2", "program": "VASP 6.6.1", "in_general": "The crystal is relaxed with density functional theory in VASP, a plane-wave PAW code, using OFR2, a meta-GGA functional that takes the density's Laplacian in place of the orbitals' kinetic energy, with spin. DFT starts from a learned potential's guess (PET-MAD or PET-OMat) where that lies near the starting structure, and from the starting structure too where the guess goes far. A few collinear magnetic orders are tried wherever a moment survives, and the relaxation keeps the starting symmetry unless such an order lowers it. All this is at 0 K, for perfectly ordered crystals, without zero-point energy, spin–orbit coupling, a Hubbard U or long-range dispersion forces. VASP gives the energies, forces and stresses, and our own optimiser moves the atoms and the cell, with the stress corrected for the finite cutoff. In our tests 14 of 17 magnets with up to four atoms gave a result, for 4 to 38 core-hours each, and most larger ones hadn't after three hours on 16 CPUs. Its stress missed its energy's slope by enough to move the volumes of elemental H, Mn and Fe by 4 to 5%, and its forces on Zr were noisy by up to 0.08 eV/Å. Two elements that it doesn't take here converged in it to energies that seem too low by over 0.1 eV per atom, and a compound could do the same.", "caveats": ["In our tests this functional took one or more elements, which it isn't run on, to energies that seem too low by over 0.1 eV per atom. A compound could do the same."]}, "structure": {"cell": {"a": 7.509, "b": 6.369, "c": 6.146}, "sites": [["Cu", "4b", 0.2478, 0.1779, 0], ["Mg", "2a", 0, 0.3443, 0.4886], ["Si", "2a", 0, 0.678, 0.9909], ["S", "2a", 0, 0.3565, 0.8873], ["S", "2a", 0, 0.6962, 0.3399], ["S", "4b", 0.2298, 0.8396, 0.8678]], "relaxed_in": "OFR2", "starting_structure": "a measured one from the Crystallography Open Database", "before_relaxation": {"space_group": "Pmn2_1", "cell": {"a": 7.563, "b": 6.448, "c": 6.179}, "sites": [["Cu", "4b", 0.2474, 0.1775, 0], ["Mg", "2a", 0, 0.3456, 0.4927], ["Si", "2a", 0, 0.6773, 0.9934], ["S", "2a", 0, 0.3632, 0.8857], ["S", "2a", 0, 0.6917, 0.3361], ["S", "4b", 0.2286, 0.8357, 0.8725]]}}, "values": {"volume_Å3_per_atom": 18.37, "density_g_per_cm3": 3.48, "formation_energy_eV_per_atom": -0.749, "band_gap_eV": 1.9, "least_direct_gap_eV": 1.9, "magnetic_order": "none"}, "measured": ["Measured at an unlisted temperature: a = 7.563 Å, b = 6.448 Å and c = 6.179 Å (Liu et al., Journal of Solid State Chemistry, 2013; COD 1562593). The relaxed volume is 2.5% smaller. In the measured cell, the relaxed fractional coordinates put every atom within 0.05 Å of its measured place."], "notes_on_the_results": {"notes": ["Relaxed Cu₂MgSiS₄: space group Pmn2_1, 16 atoms in the primitive cell, 18.37 Å³ per atom, 3.48 g/cm³", "Neighbours: Cu has 4 S at 2.27 to 2.31 Å [CuS₄ tetrahedron, angles 103 to 113°]. Mg has 4 S (1 at 2.42, 1 at 2.45 and 2 at 2.46 Å) [MgS₄ tetrahedron]. Si has 4 S (1 at 2.14 and 3 at 2.15 Å) [SiS₄ tetrahedron]. S1 has 1 Si at 2.14 Å, 2 Cu at 2.29 Å and 1 Mg at 2.45 Å. S2 has 1 Si at 2.15 Å, 2 Cu at 2.28 Å and 1 Mg at 2.42 Å. S3 has 1 Si at 2.15 Å, 2 Cu at 2.27 and 2.31 Å and 1 Mg at 2.46 Å. The shortest Cu–Mg distance is 3.59 Å, Cu–Si 3.68 Å, Cu–Cu 3.72 Å and Mg–Si 3.72 Å.", "Formation energy: −0.749 eV per atom, from fcc Cu (space group Fm-3m), hcp Mg (space group P6_3/mmc), Si (space group Fd-3m) and orthorhombic S₈ (space group Fddd).", "Magnetism: no moments survive from a start with parallel spins.", "Band gap (OFR2): 1.90 eV, direct, at Γ."]}, "run_times": {"this_calculation": ["VASP, OFR2 single point (16 atoms, 3×3×3 k-mesh, spin-polarised, light settings): 3.2 min on 4 vCPUs (AMD EPYC).", "VASP, OFR2 single point (16 atoms, 72 k-points): 1.7 min on 16 vCPUs (Intel Xeon).", "The learned potential PET-OMat, finite-difference Hessian to precondition DFT's relaxation (16 atoms): 12 s on 4 vCPUs (AMD EPYC).", "VASP, OFR2 relaxation (16 atoms, 3×3×3 k-mesh, 3 steps): 2.8 min on 16 vCPUs (Intel Xeon).", "VASP, OFR2 single point with band energies (16 atoms, 36 k-points, bands at 76 k-points): 4.5 min on 16 vCPUs (Intel Xeon).", "Together these used 2.6 vCPU-hours."]}}